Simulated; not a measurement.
{"material": "amorphous Si oxynitride with 35% N", "nominal_atomic_percent": {"N": 22.05, "O": 40.94, "Si": 37.01}, "how_its_cells_were_made": "The learned potential PET-MAD-S 1.6 cooled 6 melts of about 100 atoms (starting temperature 3900 to 4400 K) at 87 to 96 K/ps, with its pressure corrected to DFT's, to 45% of their starting temperature, and then to 300 K in a few ps. VASP, in r²SCAN+rVV10 without spin, then relaxed each glass's atoms and volume at 0 K. Springs kept the hot anions from pairing. So fast a quench leaves more disorder than a real glass has, and the composition may really crystallise or unmix.", "cell": "Number 6 of 6. One cell's values scatter about the glass's.", "atoms_in_the_cell": {"N": 22, "O": 41, "Si": 37}, "structure": {"method": "A learned potential's quench, last relaxed in r²SCAN+rVV10 by our DFT code.", "cubic_cell_side_angstrom": 11.088, "positions_angstrom": {"N": [[10.0, 0.5, 8.08], [8.29, 4.97, 3.48], [4.21, 0.95, 10.0], [9.03, 3.78, 8.07], [5.96, 0.19, 5.3], [7.39, 5.14, 9.92], [3.42, 10.96, 5.26], [5.03, 8.5, 5.54], [9.0, 0.58, 5.44], [5.97, 6.26, 4.0], [4.43, 7.67, 2.23], [3.19, 6.49, 4.46], [7.3, 2.28, 6.56], [1.45, 7.5, 8.65], [4.65, 1.26, 7.51], [1.41, 6.82, 2.77], [8.36, 7.28, 5.18], [7.08, 8.07, 7.63], [7.02, 6.28, 1.41], [0.39, 3.09, 0.63], [3.31, 9.98, 9.06], [9.55, 7.17, 2.52]], "O": [[2.67, 9.95, 2.11], [2.28, 9.13, 6.83], [4.29, 7.83, 8.18], [0.34, 5.18, 7.23], [8.48, 9.46, 9.39], [7.43, 4.96, 6.09], [1.63, 9.2, 11.02], [0.13, 4.65, 9.66], [9.33, 3.39, 5.25], [0.37, 2.71, 7.9], [5.18, 6.24, 6.49], [4.89, 5.96, 10.87], [0.49, 10.61, 5.58], [2.34, 5.19, 11.08], [8.89, 2.91, 10.73], [9.63, 9.37, 4.17], [2.39, 3.01, 9.85], [7.38, 2.38, 3.77], [0.74, 7.17, 5.78], [0.08, 7.23, 0.18], [7.39, 0.32, 7.92], [4.74, 9.8, 0.57], [0.5, 0.28, 1.39], [1.97, 8.92, 4.35], [9.44, 9.35, 6.86], [5.01, 10.04, 3.18], [1.92, 0.79, 7.84], [9.55, 5.01, 1.04], [2.57, 1.6, 0.88], [0.64, 0.99, 10.06], [5.94, 9.98, 9.4], [6.75, 2.58, 9.16], [6.68, 7.73, 10.34], [9.83, 7.09, 7.61], [5.04, 2.44, 5.08], [3.71, 5.13, 2.09], [7.22, 8.39, 3.01], [4.45, 3.42, 0.28], [10.91, 9.33, 9.31], [0.15, 9.04, 2.07], [9.5, 2.81, 2.39]], "Si": [[8.71, 8.14, 3.68], [0.45, 1.22, 8.47], [0.71, 8.21, 10.1], [8.57, 5.84, 2.01], [6.58, 1.74, 4.99], [6.12, 7.19, 2.55], [3.52, 2.23, 10.81], [0.37, 6.79, 7.35], [9.81, 3.42, 0.89], [0.03, 7.44, 1.85], [4.94, 10.03, 4.79], [8.61, 0.92, 6.98], [2.02, 10.02, 5.52], [8.59, 7.81, 6.79], [10.72, 4.1, 8.21], [7.95, 3.68, 9.56], [3.9, 4.94, 0.49], [4.48, 1.08, 5.81], [8.33, 3.7, 6.52], [9.98, 10.37, 5.38], [2.84, 8.58, 8.22], [6.55, 6.17, 10.82], [5.47, 7.74, 7.07], [9.71, 9.97, 8.52], [1.69, 7.33, 4.47], [4.74, 6.82, 5.03], [3.16, 6.49, 2.73], [7.02, 8.8, 9.23], [6.33, 1.6, 7.96], [4.16, 9.35, 2.0], [1.31, 4.05, 10.58], [0.99, 1.5, 0.49], [1.25, 9.93, 1.36], [8.7, 3.34, 3.7], [4.57, 10.35, 10.18], [7.47, 5.83, 4.73], [3.4, 0.53, 8.5]]}}, "density": {"method": "The volume that VASP's r²SCAN+rVV10 gave after the learned potential's quench.", "known_error": "It was 4% from the measured density (root mean square) in 45 oxide glasses and dense films.", "g_per_cm3": 2.44}, "thermal_conductivity": {"method": "Calculated by the harmonic theory of Allen and Feldman, in r²SCAN+rVV10 without spin, by our plane-wave PAW DFT code. That relaxed the cell's atoms again at its volume, to 0.003 eV/Å, and found its force constants by perturbation theory, at 500 eV and Γ. They were interpolated to 4×4×4 wavevectors, with the long-ranged forces of the Born charges. A mode's diffusivity sums its couplings to the others by the heat flux, and we gave that sum's delta function a Gaussian's standard deviation of 1.7 meV, which is four spacings of the lower half of the modes. The modes have Bose–Einstein statistics, and the structure is frozen at every temperature. Anharmonicity, the long free paths of sound waves, any electrons' heat and a film's interfaces are left out.", "known_error": "It usually reads low, and it failed its check on films. For about 55 bulk oxide glasses at room temperature, it gave a median 0.8 of the measured value, and 0.65 to 1.1 for eight in ten. About a quarter of those were measured as diffusivities, which we multiplied by our own heat capacities. For 19 oxide and nitride films the median was 0.8 too, but that range was 0.5 to 1.6, and it predicted the changes between one laboratory's films no better than assuming none. In–Zn and In–Ga–Zn oxides read 0.45 to 0.75, and no oxide of Hf or Zr could be checked. Other temperatures are nearly unchecked, and the cold values can be much lower still, as Si₃N₄'s was at 100 K.", "at_300_k_w_per_m_k": 0.959, "along_x_y_and_z_at_300_k_w_per_m_k": [1.08, 0.798, 0.997], "by_temperature_w_per_m_k": {"100 K": 0.409, "150 K": 0.612, "200 K": 0.762, "250 K": 0.873, "300 K": 0.959, "400 K": 1.08, "500 K": 1.15, "600 K": 1.2}}, "dielectric_response": {"method": "Perturbation theory in r²SCAN+rVV10 by our DFT code, on a shifted 2×2×2 mesh, with the ions' part from the harmonic modes at Γ. One soft mode can dominate that part in a cell.", "known_error": "These weren't themselves checked against measurements. In 356 oxide cells both constants were a median 2% above those of a method in VASP, whose static constant erred by about 25% against measured oxides. That one was 1.6 to 1.8 times too high for five of nine films with much La or Zr, and only 0.4 to 0.6 of the four highest measured constants, those of Nb₂O₅, SrTa₂O₆, LaLuO₃ and a bismuth borate.", "electronic_dielectric_constant": 2.65, "static_dielectric_constant": 4.93, "mean_born_charges_e": {"N": -2.06, "O": -1.73, "Si": 3.15}}, "run_times": ["r²SCAN+rVV10 relaxation, perturbation theory with a field and Allen–Feldman sums in our DFT code (100 atoms): 374 s on 16 vCPUs (AMD EPYC)."]}